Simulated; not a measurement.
{"formula": "V3S", "space_group": "I-42m", "property": "electron–phonon coupling and superconductivity", "method": {"name": "Harmonic phonons and their coupling to the electrons by linear response in r²SCAN, without spin–orbit coupling, and then the isotropic Eliashberg equations, with an assumed μ* of 0.13, the conventional value (arXiv:cond-mat/9604124), which we take at the phonons' root mean square energy", "program": "dft", "known_error": "In our tests on 39 superconductors it gave 0.3 to 5.5 times the measured transition temperature, and typically 1.3 times, on 20 its λ was typically 1.5 times the value inferred from experiment, and a few metals that hardly superconduct, or don't, got transitions of up to 12 K."}, "notes": ["The mesh of phonons stands for a supercell 14 Å wide. The electrons' smearing of 0.4 eV, with which the phonons were calculated, can hide a weak charge-density wave. For the sums over the Fermi surface, the phonons and their coupling were interpolated onto a much denser mesh.", "Spin fluctuations are left out, and if they are strong here they would lower the transition, or remove it.", "In our test, V and two compounds of Ni got three to five times their measured transitions, and other crystals that are rich in V, Cr or Ni may too.", "Our own script gets the gap at 0 K, which is Δ and not 2Δ, from the isotropic transition by Mitrović's fit, the coherence length from that gap, and the penetration depth from λ and the plasma energy, as means over directions for a crystal without defects.", "The remaining notes are on the crystal's structure and ground state.", "A real form can lie above another if it is made at high pressure or temperature. DFT can also misrank two forms, as r²SCAN puts rutile above anatase, and hcp Co above bcc."], "structure": {"cell": {"a": 9.399, "c": 4.523}, "sites": [["V", "8f", 0.3578, 0, 0], ["V", "8i", 0.0914, 0.0914, 0.2381], ["V", "8i", 0.2001, 0.2001, 0.7403], ["S", "8g", 0.2882, 0, 0.5]], "relaxed_in": "r²SCAN", "starting_structure": "a measured one from the Crystallography Open Database"}, "values": {"electron_phonon_coupling_lambda": 0.62, "lambda_by_the_element_that_moves": {"V": 0.5, "S": 0.12}, "three_lowest_branches_share_of_lambda_percent": 15, "most_strongly_coupled_share_of_the_zone_that_gives_half_of_lambda_percent": 47, "superconducting_temperature_K": 4.6, "superconducting_temperature_at_other_mu_star_K": {"0.10": 6.6, "0.16": 3.0}, "superconducting_temperature_anisotropic_K": 4.8, "superconducting_temperature_by_mcmillans_formula_K": 5.0, "superconducting_temperature_by_allen_and_dynes_formula_K": 5.2, "superconducting_gap_meV": 0.71, "gap_spread_percent": 20, "london_penetration_depth_nm": 130, "coherence_length_nm": 28, "sommerfeld_coefficient_with_phonon_enhancement_mJ_per_K2_per_mol_of_formula_units": 12, "states_of_both_spins_at_fermi_level_per_eV_per_atom": 0.78, "plasma_energy_eV": 2.0, "root_mean_square_fermi_speed_1e6_m_per_s": 0.15, "coupling_weighted_logarithmic_mean_phonon_energy_meV": 24, "coupling_weighted_root_mean_square_phonon_energy_meV": 28, "lambda_times_mean_square_phonon_energy_meV2": 480, "phonon_energy_below_which_half_of_lambda_lies_meV": 25, "highest_phonon_energy_meV": 57}, "ground_state": {"method": "r²SCAN", "program": "dft", "energy_above_hull_meV_per_atom": 43, "magnetic_order": "none"}, "notes_on_the_results": {"notes": ["The anisotropic transition temperature is from equations that let the gap vary over the Fermi surface, and follow the density of states away from the Fermi level. At a quarter of that temperature, the middle 90% of the states at the Fermi level have gaps of 0.66 to 0.81 meV, a spread of 20% of their mean.", "With an eighth of the points on the mesh for the Fermi surface, λ comes out within 1%, and the transition 0.1 K lower. The full mesh's density of states is within 3% of the converged one. The phonons' own mesh wasn't refined. The phonons were calculated directly at none of the wavevectors that would double the primitive cell, so an instability there could be missed.", "The remaining notes are on the crystal's structure and ground state.", "Another structure of this formula, one from the Materials Project in space group P4_2/nbc, lies 12 meV per atom below the crystal."]}, "run_times": {"this_property": ["r²SCAN single point, 2 runs (16 atoms): 9 s (45 k-points) and 54 s (648 k-points) on 4 vCPUs (Intel Xeon).", "r²SCAN relaxation (16 atoms, 180 k-points, 5 steps): 40 s on 4 vCPUs (Intel Xeon 6975P-C).", "r²SCAN DFPT electron–phonon coupling with its ground state, Boltzmann resistivity and Eliashberg equations (16 atoms, 6×6×6 k-mesh, 3×3×3 q-mesh, 18×18×18 fine k- and q-mesh): 40 min on 60 vCPUs (Intel Xeon).", "Together these used 40 vCPU-hours."]}}